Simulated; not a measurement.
{"formula": "Ba5Bi5O13", "space_group": "C2", "property": "refractive index and optical absorption", "method": {"name": "r²SCAN by independent particles, moved to HSE06's gap, without excitons, local fields, phonons or spin–orbit coupling", "program": "dft", "known_error": "In our tests on 54 crystals with direct gaps over 1.2 eV, it missed the refractive index measured below the gap by 3% on average, while Abbe numbers were about a quarter too high, and absorption near the edge was often only half the measured."}, "notes": ["If p, d or f levels of Bi form a band edge, spin–orbit coupling mixes them, which can brighten a weak or forbidden transition, though not one that parity forbids, and can shrink the spread between polarisations.", "Coordinates of k are in the reciprocal axes of the conventional cell."], "caution": "The crystal's structure or ground state is in some doubt; see the notes after the results.", "structure": {"cell": {"a": 11.178, "b": 5.965, "c": 25.752, "beta": 101.39}, "sites": [["Ba", "4c", 0.0749, 0, 0.1492], ["Ba", "4c", 0.0407, 0.5962, 0.6512], ["Ba", "4c", 0.1573, 0.1412, 0.4541], ["Ba", "4c", 0.148, 0.4428, 0.9593], ["Ba", "4c", 0.221, 0.0389, 0.7501], ["Bi", "2a", 0, 0.9656, 0], ["Bi", "2b", 0, 0.6395, 0.5], ["Bi", "4c", 0.1181, 0.0607, 0.3006], ["Bi", "4c", 0.0742, 0.5214, 0.8011], ["Bi", "4c", 0.2267, 0.4703, 0.1059], ["Bi", "4c", 0.1904, 0.1181, 0.6029], ["O", "4c", 0.0004, 0.323, 0.2656], ["O", "4c", 0.0133, 0.813, 0.7442], ["O", "4c", 0.0886, 0.5384, 0.1684], ["O", "4c", 0.0294, 0.1355, 0.6325], ["O", "4c", 0.1612, 0.9429, 0.9547], ["O", "4c", 0.1074, 0.655, 0.4423], ["O", "4c", 0.1223, 0.4063, 0.5426], ["O", "4c", 0.0771, 0.2446, 0.0509], ["O", "4c", 0.1262, 0.9047, 0.539], ["O", "4c", 0.1487, 0.7511, 0.0683], ["O", "4c", 0.2485, 0.3325, 0.3442], ["O", "4c", 0.1336, 0.192, 0.8437], ["O", "4c", 0.2306, 0.0484, 0.2433]], "relaxed_in": "r²SCAN", "starting_structure": "a calculated one from the Alexandria database"}, "values": {"refractive_index_at_long_wavelengths": 2.46, "electronic_permittivity": 6.06, "refractive_index_at_589_nm": 2.51, "refractive_index_at_589_nm_by_polarisation": {"at 39° from c": 2.35, "along b": 2.53, "at 27° from a": 2.64}, "birefringence_at_long_wavelengths": 0.114, "birefringence_at_589_nm": 0.285, "abbe_number": null, "onset_of_direct_absorption_at_1_per_μm_eV": 1.01, "onset_above_band_gap_eV": 0.02, "onset_of_direct_absorption_at_10_per_μm_eV": 2.63, "direct_absorption_at_589_nm_per_μm": 6.7, "efficiency_of_an_ideal_solar_cell_0.5_μm_thick_by_direct_absorption_percent": 30.0}, "ground_state": {"method": "r²SCAN", "program": "dft", "energy_above_hull_meV_per_atom": 57, "magnetic_order": "none"}, "notes_on_the_results": {"notes": ["Every transition is moved up by 0.35 eV, which makes the least direct gap 0.99 eV, as in HSE06. That is also its band gap.", "The transition across r²SCAN's least direct gap, at the zone-boundary point k = (0, 0, 0.5), is weak: its Kane energy 2|p|²/m is 0.76 eV, as a mean over polarisations. The first transition at that point whose mean Kane energy is 1 eV or more lies 1.97 eV higher.", "Some polarisation reaches 1 per μm at 0.99 eV, and at 1.23 eV all of them do, a spread of 0.24 eV. The first polarisation lies nearly perpendicular to the ab plane and the last at 10° from a, 89° apart.", "Up to 8 eV, the mean ε₂, smoothed, has peaks of 5.2 at 4.4 eV and 4.6 at 6.3 eV.", "Light of 589 nm lies above the direct gap, so the index there is the real part of a complex one, which we haven't tested and which can change fast with the wavelength. The mean index doesn't rise from 656 nm to 486, where it is 2.55 and 2.50, so it has no Abbe number.", "Sunlight (AM1.5G) offers 48.7 mA/cm² above the band gap of 0.99 eV, of which a film 500 nm thick on a mirror, with no reflection at its front, absorbs 46.5. With only the radiative loss of a perfect absorber with that gap, a film's efficiency would be 30.0%.", "The onsets share the error of HSE06's gap. In our tests on 27 semiconductors to which it gave under 1 eV, HSE06 missed the measured gap by 0.2 eV on average.", "The remaining notes are on the crystal's structure and ground state.", "The crystal's relaxation moved far from the starting structure.", "The ground state's band edges weren't searched for again with spin–orbit coupling, so its gap with that may be too wide.", "At its size, the gap in r²SCAN is typically 20 to 40% too narrow, by our tests, and can be under half the real one."]}, "run_times": {"this_property": ["HSE06 single point with band energies (46 atoms, 16 k-points, bands at 3 k-points): 2.1 min on 32 vCPUs (AMD EPYC).", "r²SCAN single point with independent-particle optics, 2 runs (46 atoms, 48 k-points): 2.4 min (1 k-point for the optics, 112 empty bands) and 72 min (215 empty bands) on 16 vCPUs (AMD EPYC).", "Together these used 21 vCPU-hours."]}}